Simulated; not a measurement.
{"formula": "Sc2NbFe9", "space_group": "R-3m", "property": "orbital make-up of the electronic states", "method": {"name": "r²SCAN, with Löwdin's projections of the states", "program": "our DFT code", "known_error": "In our tests on 61 crystals, our DFT code and VASP agreed within 0.05 eV on a centre and 1 point on a share nine times in ten, but another choice of orbitals often changes a share by 10 to 60% of itself, and typically moves a centre by 0.1 eV, or by 0.3 for an early metal's d and 0.7 for a metal's p."}, "notes": ["Our DFT code projects the states on free atoms' orbitals, made orthogonal by Löwdin's method, and our own script averages over energy, so counts and shares are approximate.", "A shell's centre is the mean energy of the middle 80% of its filled states, over all its element's atoms, and its marks are the means around their 10% and 90% points. Its count includes its share of the bonds, so a formally empty shell has one too.", "Energies are from the Fermi level, and states are counted down to −12 eV, or −17 for Sc 3d and Nb 4d. A shell may have gaps between its marks, so its centre is a mean and needn't be a level. Weight in a distant band can pull a mark far out, and the centre too.", "Densities of states are of both spins, and are converged to about 5%, except beside narrow peaks and in dips. Those at the Fermi level are averaged over about 0.1 eV, so beside a steep edge they take in its tail.", "The rest of the states lies in shells that aren't named, such as most elements' outer s, or in no orbital, as between the atoms. Most metals' empty p shells aren't projected on, so their neighbours' counts and shares take in part of that weight.", "The d shell of Sc is wide enough to take in part of the neighbours' states, so its weight in the filled states and at the Fermi level can be too high.", "The remaining notes are on the crystal's structure and ground state.", "r²SCAN puts the magnetic metals Cr, Fe and Co too low in energy beside many of their compounds, so one that has been made can seem unstable, most of all where that element is among its competing phases.", "r²SCAN can give a metal moments that are too large, or that the real one lacks, and can choose the wrong order."], "values": {"filled_shells": {"Sc 3d": {"electrons_per_atom": 2.0, "centre_eV": -1.68, "lower_mark_eV": -3.9, "upper_mark_eV": -0.4}, "Nb 4d": {"electrons_per_atom": 4.2, "centre_eV": -2.47, "lower_mark_eV": -4.5, "upper_mark_eV": -0.7}, "Fe 3d": {"electrons_per_atom": 6.8, "centre_eV": -2.36, "lower_mark_eV": -4.2, "upper_mark_eV": -0.7}}, "states_at_the_fermi_level_per_eV_per_atom": 0.52, "mean_states_per_eV_per_atom_in_ranges_from_the_fermi_level": {"−1.5 to 0 eV": 1.27, "−0.3 to 0 eV": 0.6, "0 to 0.3 eV": 0.47, "0 to 1.5 eV": 0.75}, "shares_at_the_fermi_level_percent": {"Fe 3d": 58, "Sc 3d": 11, "Nb 4d": 11, "the rest": 20}, "states_at_the_fermi_level_per_eV_per_atom_of_its_element": {"Sc 3d": 0.35, "Nb 4d": 0.67, "Fe 3d": 0.4}}, "structure": {"cell": {"a": 4.905, "c": 23.915}, "sites": [["Sc", "6c", 0, 0, 0.1422], ["Nb", "3a", 0, 0, 0], ["Fe", "3b", 0, 0, 0.5], ["Fe", "6c", 0, 0, 0.333], ["Fe", "18h", 0.1661, 0.8339, 0.2505]], "relaxed_in": "r²SCAN", "starting_structure": "a calculated one from the Alexandria database"}, "ground_state": {"method": "r²SCAN", "program": "our DFT code", "energy_above_hull_meV_per_atom": 103, "magnetic_order": "ferrimagnetic"}, "notes_on_the_results": {"notes": ["Within 1.5 eV of the Fermi level the density of states, per eV and atom and averaged over about 0.1 eV, is highest (1.86) at −0.65 eV. Within 1.5 eV of the Fermi level it is lowest (0.47) at +0.20 eV."]}, "run_times": {"this_property": ["Our DFT code, r²SCAN single point with density of states (12 atoms, 9×9×9 k-mesh, 16×16×16 k-mesh for the density of states, spin-polarised): 2.4 min on 16 vCPUs (Intel Xeon)."]}}